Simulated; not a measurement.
{"formula": "KNO2", "space_group": "Cm", "property": "Pockels effect", "method": {"name": "r²SCAN perturbation theory for χ⁽²⁾, the Raman tensors, the Born charges and the vibrations at Γ, in a clamped cell at 0 K and at low optical frequency", "program": "The DFT code, with our own scripts for combining those by Veithen, Gonze and Ghosez's formula", "known_error": "In our tests on ten bulk crystals with gaps over 1.5 eV in r²SCAN, a main entry was typically 16% from the measured one and 0.6 to 1.3 times it, but three or four times off against films of AlN and GaN, and other entries were rougher."}, "notes": ["r is in Voigt's notation, with x along a, y along b and z normal to both. Symmetry gives the entries that aren't listed, and all change sign in the inverted crystal.", "Each largest value is over all polarisations of the light and directions of the field. The field's sense, which isn't given, is the one that makes r positive, and its parts' signs follow that.", "A field E changes the refractive index n by −n³rE/2.", "The electrons' and the ions' parts are given for the six largest entries only.", "The remaining notes are on the crystal's structure and ground state.", "The gap in r²SCAN is typically 20 to 30% too narrow, by our tests."], "structure": {"cell": {"a": 6.912, "b": 5.713, "c": 4.098, "beta": 116.6}, "sites": [["K", "2a", 0, 0, 0], ["N", "2a", 0.479, 0, 0.4173], ["O", "4b", 0.0757, 0.3143, 0.566]], "relaxed_in": "r²SCAN", "starting_structure": "a calculated one from the Materials Project"}, "values": {"largest_r_pm_per_V": 2.22, "largest_n3r_pm_per_V": 7.48, "largest_n3r_over_the_permittivity_along_the_field_pm_per_V": 1.81, "of_the_largest_r": {"light_polarised": "at θ = 62° from z and φ = 63° from x", "field": "at θ = 84° from z and φ = −65° from x", "electrons_part_pm_per_V": -0.7, "ions_part_pm_per_V": 2.92, "clamped_permittivity_along_the_field": 5.28, "vibrations_that_give_most": [{"frequency_cm-1": 87, "part_pm_per_V": 3.75, "kinetic_energy": "68% on O, 18% on N and 14% on K"}, {"frequency_cm-1": 170, "part_pm_per_V": -1.48, "kinetic_energy": "58% on O and 39% on K"}]}, "of_the_largest_n3r": {"light_polarised": "at θ = 66° from z and φ = 70° from x", "field": "at θ = 80° from z and φ = −58° from x", "refractive_index": 1.508, "r_pm_per_V": 2.18, "electrons_part_pm_per_V": -0.48, "ions_part_pm_per_V": 2.66, "vibrations_that_give_most": [{"frequency_cm-1": 87, "part_pm_per_V": 3.12, "kinetic_energy": "68% on O, 18% on N and 14% on K"}, {"frequency_cm-1": 170, "part_pm_per_V": -1.21, "kinetic_energy": "58% on O and 39% on K"}]}, "of_the_largest_n3r_over_the_permittivity": {"light_polarised": "along b", "field": "at θ = 64° from z and φ = 0° from x", "refractive_index": 1.55, "r_pm_per_V": 1.78, "electrons_part_pm_per_V": 0.65, "ions_part_pm_per_V": 1.13, "clamped_permittivity_along_the_field": 3.66, "vibrations_that_give_most": [{"frequency_cm-1": 157, "part_pm_per_V": 1.01, "kinetic_energy": "43% on K, 42% on O and 16% on N"}, {"frequency_cm-1": 125, "part_pm_per_V": 0.16, "kinetic_energy": "66% on N and 33% on K"}]}, "r_pm_per_V": {"r42": 1.67, "r21": -1.64, "r62": 1.22, "r11": -0.73, "r13": 0.71, "r23": -0.7, "r53": 0.5, "r31": 0.42, "r33": -0.42, "r51": 0.29}, "electrons_parts_pm_per_V": {"r42": -0.55, "r21": -0.5, "r62": -0.62, "r11": -0.05, "r13": 0.43, "r23": -0.46}, "ions_parts_pm_per_V": {"r42": 2.22, "r21": -1.14, "r62": 1.84, "r11": -0.68, "r13": 0.28, "r23": -0.24}, "refractive_indices_for_light_polarised": {"at θ = 56° from z and φ = 180° from x": 1.331, "at θ = 34° from z and φ = 0° from x": 1.406, "along b": 1.55}}, "measured": ["Measured on KNO2 (R-3m): refractive index 1.466 (at 589 nm, in the basal plane)."], "ground_state": {"method": "r²SCAN", "program": "dft", "energy_above_hull_meV_per_atom": 16, "magnetic_order": "none"}, "notes_on_the_results": {"notes": ["The electrons' response keeps r²SCAN's own gap, which is about 3.0 eV on its k-mesh, though a mesh can miss the band edges. The cell is clamped, as above its acoustic resonances, so the part that a piezoelectric strain adds is left out.", "An assumed error of 0.06 eV/Å² in the force constants could change the largest r by about 0.53 pm/V.", "An assumed error of 0.06 eV/Å² in the force constants could change the r in the largest n³r by about 0.45 pm/V."]}, "run_times": {"this_property": ["r²SCAN DFPT Raman tensors and χ⁽²⁾ with their ground state (4 atoms, 4×4×4 k-mesh, 5×5×5 k-mesh for the density and further k-points of its own for the field's response): 16 s on 16 vCPUs (Intel Xeon).", "r²SCAN DFPT Γ-point phonons, permittivity and Born charges with their ground state (4 atoms, 120 k-points, further k-points of its own for the field's response): 15 s on 4 vCPUs (AMD EPYC).", "Together these used 5.3 vCPU-minutes."]}}